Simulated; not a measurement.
{"film": "amorphous In–Ga–Zn oxide (In:Ga:Zn = 10:1:1)", "defect": "one added H", "method": "Plane-wave PAW DFT in VASP 6.6.1, with the potentials In_d, Ga_d_GW, Zn, O and H, at 450 eV, in a periodic amorphous cell of about 72 metal atoms, made self-consistent at the one k-point (¼, ¼, ¼). Each run begins with a rough one in PBEsol, which in a charged cell gives a BRMIX warning, as it starts from neutral atoms. Every run is a single point at a structure that r²SCAN relaxed in our DFT code, in a cell that a learned potential had quenched. A defect's structure is a minimum from a search about one site. It needn't be the lowest there, nor its charge the stable one. The cell has one defect for about 100 O, and a uniform background cancels any charge. Its O are matched to the perfect film's by the least movement, which also names any vacant site, and a distance from the defect is from the nearest of that site and its H. r²SCAN and LAK are meta-GGAs, and HSE06 is a screened hybrid. A shift is a core electron's binding energy, as XPS sees it, less its element's mean in the perfect cell. An initial-state shift has no hole, and is that of the depth of r²SCAN's 1s level, for the metals too. A shift with the hole comes from the cost in total energy of taking an electron from one atom's O 1s, In 3d, Ga 2p or Zn 2p shell and out of the cell, while the valence electrons relax, without spin, and the atoms and the other core electrons are held. That cost less the 1s level's depth is set against its mean over eight O, or two atoms of that metal, drawn at random from the perfect cell, and the difference is added to the initial-state shift. A defect's cell is aligned with the perfect one on the levels of the half of the atoms that lie furthest from the defect. The atoms described are any hydroxyl's O, the nearest metal to any H on metal and, where electrons are trapped, the nearby metal or pair of metals whose spheres gain most s electrons in r²SCAN. Beside an H, those must also match the metals that hold the electrons in our DFT code. If that leaves no O or no metal, the most changed one is added, which is that within 4 Å whose 1s level the defect moves most, up or down. In, Ga and Zn count as bonded to O within 2.65, 2.35 and 2.5 Å, and to H within 2.45, 2.2 and 2.25, and H to O within 1.3.", "film's_making": "The film is modelled by 7 cubic, periodic and stoichiometric cells of 177 atoms, with no surface and no hydrogen of their own. A learned potential cooled each from a melt, at 30 K/ps from 1,900 to 700 K, at no pressure. Most compositions were cooled more slowly, but those like this one then tend to crystallise. 1 more of this film's cells was dropped for beginning to crystallise. r²SCAN relaxed the cells to zero pressure, though a cube keeps a shear stress of about 1 GPa, and aged them: it put a vacancy (neutral, and +2) or a proton at each O, or a hydride beside each metal atom, relaxed, undid that and relaxed again, and kept any form that was over 0.04 eV lower with no O–O or metal–metal bond. A wider search can still find lower ones. A sputtered or ALD film isn't made so, and its structure may differ.", "known_errors": "An initial-state shift can have the wrong sign beside a defect: in our first 450 or so defects, r²SCAN's hole added 0.4 to 1.0 eV at a hydroxyl, and took 0.3 to 1.0 eV from a metal with trapped electrons, 0.2 ± 0.1 from a hydride's metal and 0.1 ± 0.2 from an O beside a vacancy. Beside a charged defect that was alone, with no free carriers, the shifts would be roughly 0.2 eV higher for each positive charge and lower for each negative one, which can be 100% of them, and that isn't added. The few drawn atoms leave the zero of the shifts with a hole unsure by about 0.04 eV, or 8% of a shift of 0.5 eV. In five defects' cells, a cutoff of 600 eV or four k-points moved r²SCAN's shifts by at most 0.01 eV, or 2% of their mean size. Between gases, such shifts were within about 5% of those of PySCF with all electrons, though each metal had only two or three gases. No larger cell was tried, and no second code has repeated a film.", "lab_check": "Against hydroxyls' measured O 1s shifts in eight crystalline hydroxides and oxyhydroxides, r²SCAN's were 14% (0.16 eV) off on average, mostly too small, which passes our bar of 25%. LAK's and HSE06's were 12% off. In amorphous InGaZnO₄, ZnGa₂O₄ and ZnAl₂O₄, seven separations of O 1s from a metal's line, less the same in that metal's own oxide, were 92% (0.23 eV) off in r²SCAN, which misses that bar, though the sources themselves scatter by 0.1 to 0.3 eV. The shifts of metal–metal bonds in GaSe and InSe had the right sign and were 33% too small, but are too few for a test. No shift at a vacancy or a hydride was checked.", "series": "XPS shifts: added H atoms in amorphous In–Ga–Zn oxide (In:Ga:Zn = 10:1:1)", "cell": {"name": "cell 4, site 123", "atoms_with_no_defect": "In60 Ga6 Zn6 O105", "side_Å": 13.36, "film's_density_g/cm³": 6.57}, "charge": "−1", "hydrogen_is": "H on metal", "atoms_within_4_Å_of_the_defect_or_described_below,_by_their_numbers_in_this_cell,_xyz_in_Å": "H 177: 0.00 0.00 0.00; In 18: -0.91 -1.46 0.17; In 2: -0.56 1.71 -1.27; O 108: 1.27 1.86 -0.10; Zn 69: 2.09 0.24 -0.97; O 95: 0.72 0.58 -2.43; O 123: -1.79 -0.43 2.13; O 75: -2.29 2.00 -0.07; O 109: 2.58 -1.56 -0.42; O 144: -1.22 -2.04 -1.92; O 125: -3.02 -1.24 -0.05; O 92: -0.32 1.72 2.82; O 173: -0.16 -3.27 0.70; Zn 71: -3.18 0.42 -1.08; In 56: 1.62 2.26 2.06; In 30: -2.38 1.60 2.01; O 135: -2.13 0.76 -2.68; In 39: -0.25 -1.02 -3.47; In 29: 1.89 -3.38 0.18; O 121: 0.40 -2.00 3.35; O 137: 2.51 0.19 3.04; In 3: -0.54 -0.26 3.93", "about_this_form": ["This form came from a search for H on metal, which usually isn't the lowest at this charge: in r²SCAN a hydroxyl beside a metal–metal bond is often lower.", "The film doesn't go back once this defect is undone, so its changes include a lasting rearrangement."], "atoms": [{"line": "O 1s of atom 108", "is": "the most changed O within 4 Å", "neighbours_(and_how_many_O_each_metal_has)": "Zn at 2.02 Å (4 O), In at 2.15 Å (5 O), In at 2.17 Å (5 O), In at 2.22 Å (6 O); H at 2.26 Å", "from_the_defect_Å": 2.26, "in_the_perfect_film": "Zn at 1.99 Å (4 O), In at 2.13 Å (6 O), In at 2.23 Å (5 O), In at 2.23 Å (6 O)", "moved_from_there_Å": 0.25, "initial-state_shift_in_r²SCAN_eV": 0.55, "of_which_the_change_from_the_perfect_film_eV": 0.41, "shift_with_the_hole_eV": {"r²SCAN": 0.49, "LAK": 0.45, "HSE06": 0.52}}, {"line": "In 3d of atom 18", "is": "the nearest metal to an H on metal", "neighbours": "O at 2.04, 2.13, 2.19 and 2.38 Å; H at 1.73 Å; nearest metal Zn at 3.15 Å", "from_the_defect_Å": 1.73, "in_the_perfect_film": "O at 2.04, 2.10, 2.13, 2.21 and 2.33 Å; nearest metal Zn at 3.09 Å", "moved_from_there_Å": 0.18, "initial-state_shift_in_r²SCAN_eV": 0.38, "of_which_the_change_from_the_perfect_film_eV": 0.02, "shift_with_the_hole_eV": {"r²SCAN": 0.2, "LAK": 0.2, "HSE06": 0.21}}], "other_atoms_within_4_Å": {"columns": "the atom (and its neighbours), its distance from the defect in Å, its initial-state shift in r²SCAN, and the change in that from the perfect film, in eV", "rows": ["In 2 (5 O and 1 H, was 6 O) 2.20 0.66 0.28", "Zn 69 (4 O) 2.31 -0.14 0.14", "O 95 (In3Zn) 2.61 0.07 -0.28", "O 123 (In4) 2.81 -0.02 -0.17", "O 75 (In3Zn) 3.04 0.75 0.22", "O 109 (In2Zn) 3.04 -0.24 0.23", "O 144 (In3Zn) 3.06 -0.34 0.17", "O 125 (In2Zn2) 3.27 0.34 0.16", "O 92 (In4) 3.32 0.21 0.03", "O 173 (In3) 3.35 0.10 0.08", "Zn 71 (4 O) 3.38 0.26 -0.02", "In 56 (6 O) 3.46 0.13 0.16", "In 30 (5 O) 3.50 0.16 -0.03", "O 135 (In3Zn) 3.51 0.16 -0.15", "In 39 (5 O, was 6 O) 3.63 -0.13 -0.02", "In 29 (5 O) 3.88 -0.05 0.22", "O 121 (In3) 3.92 -0.50 -0.02", "O 137 (In2Ga) 3.95 0.11 0.00", "In 3 (6 O, was 5 O) 3.98 -0.02 -0.05"]}, "initial-state_shifts_in_r²SCAN_of_the_cell's_105_O": {"mean_change_from_the_perfect_film_of_the_12_within_4_Å_eV": 0.06, "greatest_eV": {"here": 0.83, "at_the_same_sites_in_the_perfect_film": 0.85}, "number_over_+0.8_eV": {"here": 1, "at_the_same_sites_in_the_perfect_film": 1}}, "rough_addition_to_the_shifts_beside_the_defect_if_it_were_alone,_with_no_background_or_free_carriers,_as_a_point_charge_in_the_film's_calculated_static_permittivity_eV": -0.17, "mean_seconds_for_one_hole_on_16_vCPUs,_with_the_last_two_starting_from_r²SCAN's_orbitals": {"the start in PBEsol": 410, "r²SCAN": 688, "LAK": 858, "HSE06": 3245}, "run_times": ["r²SCAN ground state, with core levels and field gradients, in VASP, 2 runs (177 to 178 atoms): 661 to 857 s each on 16 vCPUs (AMD EPYC, Intel Xeon).", "single points with a core hole in r²SCAN, then LAK, then HSE06, in VASP, 2 runs (178 atoms): 3,660 to 6,746 s each on 16 vCPUs (Intel Xeon).", "LAK ground state, with core levels and field gradients, in VASP (178 atoms): 751 s on 16 vCPUs (Intel Xeon).", "HSE06 ground state, with core levels and field gradients, in VASP (178 atoms): 3,947 s on 16 vCPUs (AMD EPYC)."]}